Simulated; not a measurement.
{"formula": "CsNpF5", "space_group": "C2/c", "property": "altermagnetism and spin splitting", "method": {"name": "r²SCAN+U (U = 1 eV on Np)", "program": "dft", "known_error": "Its classing of a given order agreed with a second analysis for all 137 antiferromagnets in our tests, and r²SCAN overstated the largest splitting by 40% in the one metal that we set against photoemission (Yang et al., arXiv:2405.12575)."}, "notes": ["These values belong to the calculated collinear order, which may well not be the real one, and another order would have others.", "The splittings leave out spin–orbit coupling, and are between each band and the same band of the other spin at its k-point. A mean splitting is over a mesh of 251 k-points that is skewed to keep off the planes where symmetry allows no splitting. Bands are paired in order of energy, which understates a splitting where they cross.", "The remaining notes are on the crystal's structure and ground state.", "The moments on neptunium are the spins alone, without the orbital moment, which opposes the spin and is usually as large or larger. The real moments on neptunium, and their order, may be quite different, or they may vanish.", "With spin–orbit coupling a gap in r²SCAN+U is usually too narrow, so it needn't be nearer the real one than the gap without.", "r²SCAN+U can choose the wrong magnetic order, or give one to a crystal that really has none."], "caution": "Some of these results are doubtful; see the notes after them.", "values": {"is_altermagnet": true, "largest_spin_moment_within_a_sphere_μB": 2.53, "wave_type": "d", "mean_splitting_in_the_top_1_eV_of_filled_states_eV": 0.0, "mean_splitting_in_the_bottom_1_eV_of_empty_states_eV": 0.0, "largest_splitting_in_those_filled_states_eV": 0.001, "is_clearly_below_other_sorts_of_order": false, "best_other_order_less_best_altermagnet_meV_per_magnetic_atom": 0.0}, "structure": {"cell": {"a": 11.09, "b": 8.295, "c": 9.112, "beta": 114.23}, "sites": [["Cs", "4e", 0, 0.4845, 0.25], ["Np", "4a", 0, 0, 0], ["F", "4e", 0, 0.0245, 0.25], ["F", "8f", 0.0018, 0.2582, 0.9858], ["F", "8f", 0.2089, 0.0028, 0.6044]], "relaxed_in": "r²SCAN+U (U = 1 eV on Np)", "starting_structure": "a calculated one from the Alexandria database"}, "ground_state": {"method": "r²SCAN+U", "program": "dft", "energy_above_hull_meV_per_atom": 71, "magnetic_order": "antiferromagnetic"}, "notes_on_the_results": {"notes": ["In the calculated order, spins are opposed in all of the Np–Np pairs at 4.56 Å. The real crystal's pattern can be another.", "It is an altermagnet, of d-wave type. No translation or inversion takes one spin's atoms to the other's, but a twofold rotation does. So the two spins' bands are split, with a sign that changes across two surfaces through Γ. Of the orders that were searched, the best that isn't an altermagnet lies within 0.5 meV per Np of it, which is too close to rank. That compares the best order of each sort on the structure and k-points of the search's rougher runs, and so leaves out what each gains by relaxing. The two oppose about the same shares of the near pairs of spins, so a list of orders by those shares may show them as one. An order that alternates from cell to cell is no altermagnet. For each of the 5 distinct ways to double the cell, the one that is most like this order was also run, with no atom moved from this order's own relaxed structure. The lowest of those, which alternates across the (110) planes, lies within 0.5 meV per Np of it, which is too close to rank. The energy that is given for the best other order counts the lowest of the doubled cells too.", "The remaining notes are on the crystal's structure and ground state.", "The crystal lies 71 meV per atom above another structure of this formula, one built by analogy with a form of CsThF₅, in space group C2/c too but with its atoms arranged differently."]}, "run_times": {"this_property": ["r²SCAN+U single point with band energies (14 atoms, 128 k-points, bands at 125 k-points, spin-polarised): 76 s on 16 vCPUs (Intel Xeon).", "r²SCAN+U single point, 6 runs (spin-polarised): from 37 s (14 atoms, 72 k-points) to 85 s (28 atoms, 36 k-points) on 16 vCPUs (Intel Xeon), summing to 6.0 min.", "Together these used 1.9 vCPU-hours."]}}